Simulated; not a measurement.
{"formula": "KAu(IO3)4", "space_group": "C2", "property": "doping limits", "method": {"name": "r²SCAN supercells of the charged native defects, at one k-point, corrected for their size, and set against HSE06's band edges", "program": "VASP 6.6.1, with our DFT code for the band edges and the permittivity, and pydefect 0.10.1 for the correction", "known_error": "Where two crystals' limits differed by 0.75 eV or more, the one with the lower value had reached the higher measured carrier density in 26 of 26 p-type pairs, mostly against three oxides, and 36 of 47 n-type ones, and in wide gaps the limits can be too hopeful by 0.7 eV or more."}, "notes": ["The limits are from vacancies of K, Au, I and O; the vacancy of a whole IO₃ ion; interstitial K, Au, I and O; the antisites O on K, O on I, O on Au, K on O, I on O, I on K, I on Au, Au on O, Au on K and K on Au. Of the sites of O, only three were calculated. Net charges are in brackets, with any spin. With its electrons paired, each is taken at its usual charges, or, if it has none, at growing charges of both signs, up to one that is too great for it, and beyond 4 only as far as its ions' full charges lead. Unpaired electrons are tried where one of those states has a level for them. A listed state needn't be the defect's stable one anywhere in the gap, and at a high charge may include carriers that the host traps beside it. No molecular ion was calculated as an interstitial. The supercell has 72 atoms, and its images lie 10.0 Å apart. There, at one mean-value k-point, away from Γ, VASP relaxed 178 defect structures with PBEsol, and then, with r²SCAN, each defect's best at each charge that it held. A relaxation stops, often at its first step in the second functional, once it is predicted to gain under 4 meV more in the first or 8 meV in the second, and that gain is counted. One that runs out of steps may have up to 50 meV left. The size correction (after Kumagai and Oba) uses a static permittivity of 6.8 to 11.2 by axis.", "A limit is the Fermi level at which the first of these native defects costs nothing, and says nothing of whether a dopant dissolves or is shallow. The growth may be as rich in I as the element is at 0 K, and isn't limited by the hot gas.", "The remaining notes are on the crystal's structure and ground state.", "In our tests on compounds of Rh, Ir, Pd, Pt or Au with oxygen or a halogen, the gap in r²SCAN was typically 30 to 50% narrower than HSE06's, which may itself be too wide."], "caution": "Some of these results are doubtful; see the notes after them.", "structure": {"cell": {"a": 13.477, "b": 5.485, "c": 8.373, "beta": 108.96}, "sites": [["K", "2a", 0, -0.008, 0], ["Au", "2b", 0, 0.8187, 0.5], ["I", "4c", 0.1533, 0.506, 0.3423], ["I", "4c", 0.1786, 0.5553, 0.8341], ["O", "4c", 0.0263, 0.4297, 0.1983], ["O", "4c", 0.1029, 0.8366, 0.7308], ["O", "4c", 0.1177, 0.82, 0.4043], ["O", "4c", 0.15, 0.3466, 0.5291], ["O", "4c", 0.1984, 0.1473, 0.1888], ["O", "4c", 0.1962, 0.6819, 0.0409]], "relaxed_in": "r²SCAN", "starting_structure": "a calculated one from the Materials Project"}, "values": {"host_band_gap_eV": 3.74, "p_type_limit_above_valence_band_eV": null, "n_type_limit_below_conduction_band_eV": null, "growth_for_these_limits": "the one that needs the least gas", "are_only_lower_bounds": true}, "ground_state": {"method": "r²SCAN", "program": "our DFT code", "energy_above_hull_meV_per_atom": 0, "magnetic_order": "none"}, "notes_on_the_results": {"notes": ["Aligned by the mean electrostatic potential, HSE06's valence-band top lies 0.69 eV below r²SCAN's, and its conduction-band bottom 0.44 eV above r²SCAN's, whose gap is 2.61 eV with the supercell's settings. These values leave out spin–orbit coupling, which widens the ground state's gap by 0.02 eV. In compounds of Au, HSE06's gap may err either way, and the limits with it, which we haven't checked. The chemical potentials are bounded by the crystal's competing phases, calculated in our DFT code with r²SCAN at 0 K, and by O₂ at 1000 K and 1 bar, with free energies from CODATA and the NIST-JANAF tables. Any lower form of its own formula is ignored.", "p-type limit: not settled, since the whole cell rearranged around I on K (3+), which might pin first. The structures that did settle put it at 1.57 eV or more, counted from the valence-band top into the gap. With the Fermi level at that value, I on Au (2+) costs nothing. This is with chemical potentials, counted from the elements at 0 K, of −4.37 eV for K, −0.09 eV for Au, −0.08 eV for I and −0.28 eV for O, in equilibrium with solid K₂Au(IO₃)₅ from the Materials Project, solid AuI₃ (structure by analogy) and solid AuI from the Materials Project. By these energies the crystal can't form from O₂ at 1000 K and 1 bar (−1.10 eV for O), so the growth that needs the least of that gas is taken, whether or not it is the best. For p-type doping it is usually the worst. The limit depends on how stable solid AuI₃ really is, for which only a predicted structure was used.", "In that growth, with the Fermi level at the valence-band top, the formation energies, in the order in which the donors would pin it, are −3.13 eV for I on Au (2+), −4.74 eV for I on K (4+), −2.36 eV for the O vacancy (2+), −2.84 eV for Au on O (3+), −2.43 eV for I on O (3+), −2.28 eV for K on O (3+), −3.50 eV for I on O (5+), −2.78 eV for Au on O (4+, spin 1/2), −3.44 eV for Au on O (5+), −1.78 eV for interstitial Au (3+), −1.17 eV for interstitial Au (2+, spin 1/2), −0.55 eV for interstitial Au (+), −2.18 eV for I on O (4+, spin 1/2), −1.01 eV for Au on O (2+, spin 1/2), −0.99 eV for Au on K (2+), −0.84 eV for I on O (2+, spin 1/2), −0.33 eV for Au on K (+, spin 1/2), −0.57 eV for K on O (2+, spin 1/2), −0.19 eV for Au on O (+), −0.16 eV for the O vacancy (+, spin 1/2), −0.38 eV for O on K (3+), 0.02 eV for O on K (2+, spin 1/2), 0.04 eV for I on O (+), 0.14 eV for interstitial K (+), 0.51 eV for O on Au (3+), 1.04 eV for O on Au (2+, spin 1/2), 0.53 eV for the IO₃ vacancy (+), 1.11 eV for O on K (+), 2.28 eV for O on I (2+, spin 1/2), 1.15 eV for K on O (+), 3.02 eV for O on Au (+, spin 1) and 4.35 eV for O on I (+, spin 1). Where a defect costs more at a greater charge, by these energies it never takes that charge with the Fermi level in the gap. For interstitial I (5+), O on I (3+), I on O (7+) and a lower form of Au on O (5+) there is only a rough estimate from PBEsol, by which each would pin the Fermi level later. I on Au (2+) has 4 O at 1.82 to 2.05 Å, where Au had 4 O at 1.99 Å, and lies 0.6 Å off the site, and 2 O atoms have moved 0.8 to 0.9 Å off their sites.", "n-type limit: not settled, since a calculation gave no energy for the I vacancy (5−) and interstitial O (2−), which might pin first. The structures that did settle put it at 1.05 eV or more, counted from the conduction-band bottom into the gap. With the Fermi level at that value, the K vacancy (−) costs nothing. This is in the same growth. The limit depends on how stable solid AuI₃ really is, for which only a predicted structure was used.", "In that growth, with the Fermi level at the conduction-band bottom, the formation energies, in the order in which the acceptors would pin it, are −1.05 eV for the K vacancy (−), −1.56 eV for O on K (3−), −1.36 eV for the Au vacancy (3−), −1.67 eV for O on K (4−, spin 1/2), −0.78 eV for K on Au (2−), 0.11 eV for O on K (2−, spin 1/2), 0.29 eV for the Au vacancy (2−, spin 1/2), 1.24 eV for O on I (3−), 1.34 eV for I on O (3−), 1.81 eV for Au on O (3−), 1.70 eV for I on O (2−, spin 1/2), 1.89 eV for O on I (2−, spin 1/2), 1.91 eV for Au on O (2−, spin 1/2), 1.27 eV for O on K (−), 1.31 eV for K on Au (−, spin 1/2), 1.67 eV for Au on O (−), 1.91 eV for I on O (−), 1.91 eV for O on Au (−), 3.12 eV for K on O (−, spin 1) and 3.32 eV for O on I (−). Where a defect costs more at a greater charge, by these energies it never takes that charge with the Fermi level in the gap. For O on I (5−), O on I (7−), O on Au (5−), a lower form of K on O (−, spin 1), K on O (3−) and a lower form of I on O (−) there is only a rough estimate from PBEsol, by which each would pin the Fermi level later. Around the K vacancy (−), its 8 nearest O (at first 2.76 to 3.12 Å away) move about 0.05 Å outwards.", "Interstitial Au (4+) and O on I (4+) are left out, since each doesn't hold that charge here, and takes electrons from the valence band or from distant atoms. K on O (2−) is left out, since it doesn't hold that charge here, and gives electrons to the conduction band or to distant atoms. O on Au (3−) is left out, since it gave no energy, so a limit may in truth lie deeper in the gap. Whether a defect holds a charge was tested only in PBEsol or r²SCAN, so a state that is left out might be held with the Fermi level between r²SCAN's band edge and HSE06's. One of the runs for each of O on I (3−), O on I (7−) and K on O (−, spin 1) gave no usable energy, so a cheaper form may have been missed.", "Another form of this crystal is 2 meV per atom lower, so this one may be unstable to a distortion that this supercell can't hold."]}, "run_times": {"this_property": ["Our DFT code, r²SCAN single point (18 atoms, 36 k-points): 22 s on 4 vCPUs (Intel Xeon).", "Our DFT code, HSE06 single point with band energies (18 atoms, 36 k-points, bands at 3 k-points): 4.1 min on 16 vCPUs (Intel Xeon).", "Our DFT code, r²SCAN single point with band energies (18 atoms, 72 k-points, bands at 4 k-points): 38 s on 4 vCPUs (Intel Xeon).", "Our DFT code, r²SCAN DFPT Γ-point phonons, permittivity and Born charges with their ground state (18 atoms, 50 k-points, further k-points of its own for the field's response): 96 s on 16 vCPUs (Intel Xeon).", "pydefect, finite-size charge corrections, 225 runs: 2 to 4 s each on 4 vCPUs, summing to 9.6 min.", "Its runs, timed or not, include those on the perfect crystal, and any on an element, but not those behind its hull of competing phases."]}}